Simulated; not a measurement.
{"formula": "InSn", "space_group": "P2_1/m", "property": "relaxed structure and formation energy", "method": {"name": "r²SCAN", "program": "dft", "known_error": "On alloys and other crystals with few anions or none in our tests, it missed measured formation enthalpies by 0.05 eV per atom and volumes by 1.5% on average. Its competing phases and elements may have used any of our builds. Put on one zero, their energies agreed within 0.13 meV per atom in nine of ten, but about one magnetic run in fifty ended in another state."}, "notes": ["DFT took every step of the relaxation. No distortion of lower symmetry was looked for, except any that an order of spins or orbitals brings, so the crystal may be unstable against one.", "The values with spin–orbit coupling rest on a further run, with no atom moved. All the others leave it out.", "The hull is built from a list of measured and predicted phases of these elements, in the same method. Most of those were relaxed by a learned potential and then loosely by DFT, which in a few left the potential's cell as it was.", "The states at the Fermi level are averaged over about 0.1 eV.", "The formation energy is relative to tetragonal In and grey Sn.", "r²SCAN puts grey tin, the reference for Sn, about 0.1 eV per atom too far below white tin, the metal (against the real difference in Mehl et al., arXiv:2010.07168). So a metal's formation energy can be about 0.1 eV too high for each Sn atom, as our fit to measured intermetallics also finds, with a wide scatter. That changes its energy above the hull only where elemental Sn is a competing phase."], "caution": "Some of these results are doubtful; see the notes after them.", "structure": {"cell": {"a": 3.031, "b": 5.525, "c": 6.491, "beta": 90.29}, "sites": [["In", "2e", 0.5013, 0.25, 0.3787], ["Sn", "2e", 0.4991, 0.25, 0.8778]], "relaxed_in": "r²SCAN", "before_relaxation": {"source": "a calculated one from the Alexandria database", "space_group": "P2_1/m", "cell": {"a": 3.386, "b": 4.688, "c": 6.927, "beta": 92.09}, "sites": [["In", "2e", 0.248, 0.25, 0.377], ["Sn", "2e", 0.253, 0.25, 0.8774]]}}, "values": {"formation_energy_eV_per_atom": 0.067, "energy_above_hull_meV_per_atom": 76, "cohesive_energy_eV_per_atom": 2.76, "band_gap_eV": 0.0, "states_at_fermi_level_per_eV_per_atom": 0.48, "unenhanced_sommerfeld_coefficient_mJ_per_K2_per_mol_of_atoms": 1.13, "density_g_per_cm3": 7.13, "volume_Å3_per_atom": 27.18, "magnetic_order": "none", "formation_energy_with_spin_orbit_eV_per_atom": 0.066, "band_gap_with_spin_orbit_eV": 0.0, "states_at_fermi_level_with_spin_orbit_per_eV_per_atom": 0.47, "dimensions_of_bonding": 3, "is_polar": false, "nearest_neighbours_Å": {"In–In": 3.03, "Sn–Sn": 3.03}, "neighbours": {"In": "4 In (2 at 3.03 and 2 at 3.18 Å) and 4 Sn (2 at 3.23, 1 at 3.24 and 1 at 3.25 Å)", "Sn": "4 Sn (2 at 3.03 and 2 at 3.19 Å) and 4 In (2 at 3.23, 1 at 3.24 and 1 at 3.25 Å)"}, "lowest_mixture_of_other_formulas": [{"formula": "In", "space_group": "Cmce", "share_of_atoms": 0.5, "formation_energy_eV_per_atom": -0.019, "lies_below_the_elements_reference": true, "structure_is_by_analogy": true}, {"formula": "Sn", "share_of_atoms": 0.5}], "energy_above_that_mixture_meV_per_atom": 76}, "measured": ["Measured on InSn (phase not stated): band gap 0 eV (a metal, no gap)."], "notes_on_the_results": {"notes": ["The crystal's relaxation moved far from the starting structure.", "The crystal's structure is within 0.1 Å of space group Pmma.", "Another structure of this formula, one built by analogy with a form of InPb, in space group R-3m, lies 54 meV per atom above the crystal.", "No moments survive from a start with parallel spins."]}, "run_times": {"relaxation_and_ground_state": ["The learned potential PET-MAD, first guess at the structure, which DFT may not use (4 atoms): 11 s on 4 vCPUs (AMD EPYC).", "r²SCAN single point, 6 runs (4 atoms): from 8 s (324 k-points, light settings) to 13 s (324 k-points, spin-polarised, light settings) on 4 vCPUs (AMD EPYC), summing to 56 s.", "r²SCAN relaxation, 4 runs (4 atoms): from 15 s (360 k-points, 11 steps) to 73 s (2,040 k-points, 21 steps) on 16 vCPUs (AMD EPYC), summing to 2.5 min.", "r²SCAN relaxation, 3 runs (4 atoms): from 9 s (140 k-points, 3 steps) to 44 s (336 k-points, 19 steps) on 4 vCPUs (AMD EPYC), summing to 64 s.", "r²SCAN single point with band energies (4 atoms, 396 k-points, bands at 528 k-points): 8 s on 16 vCPUs (AMD EPYC).", "r²SCAN single point with density of states (4 atoms, 1,372 k-points): 12 s on 16 vCPUs (AMD EPYC).", "r²SCAN+SOC single point with density of states (4 atoms, 1,372 k-points): 24 s on 16 vCPUs (AMD EPYC).", "Together these used 60 vCPU-minutes."]}}